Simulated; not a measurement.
{"formula": "ZnSn(SO4)2", "space_group": "R-3", "property": "electric field gradients and quadrupole couplings", "method": {"name": "r²SCAN", "program": "dft", "known_error": "In our tests on 74 crystals, 83 quadrupole couplings of various elements lay typically 10% from the measured ones, and within 25% four times in five, though small ones can be far off."}, "notes": ["The gradients are for atoms at rest. Vzz is the tensor's principal value of largest size. A coupling is the size of eQVzz/h, for the isotope's tabulated quadrupole moment Q (Stone, IAEA, INDC(NDS)-0833, 2021). A site's number counts its element's sites in the structure's order.", "Spin–orbit coupling is left out, which can move the gradients at and beside Sn. In our tests it moved some heavy elements' by next to nothing, and Bi's in Bi₂Se₃ by over half.", "The remaining notes are on the crystal's structure and ground state.", "The gap in r²SCAN is typically 20 to 30% too narrow, by our tests."], "structure": {"cell": {"a": 4.791, "c": 21.329}, "sites": [["Zn", "3a", 0, 0, 0], ["Sn", "3b", 0, 0, 0.5], ["S", "6c", 0, 0, 0.2534], ["O", "6c", 0, 0, 0.1835], ["O", "18f", 0.0079, 0.298, 0.7255]], "relaxed_in": "r²SCAN", "starting_structure": "a calculated one from the Alexandria database"}, "values": {"sites": {"Zn": {"Vzz_1e21_V_per_m2": -1.0, "asymmetry": 0.0, "Vzz_axis": "along c", "isotope": "67Zn", "quadrupole_coupling_size_MHz": 2.94, "highest_NQR_line_MHz": 0.883}, "Sn": {"Vzz_1e21_V_per_m2": 2.44, "asymmetry": 0.0}, "S": {"Vzz_1e21_V_per_m2": -0.071, "asymmetry": 0.0, "isotope": "33S", "quadrupole_coupling_size_MHz": 0.119, "highest_NQR_line_MHz": 0.06}, "O1": {"Vzz_1e21_V_per_m2": 12.2, "asymmetry": 0.0, "isotope": "17O", "quadrupole_coupling_size_MHz": 7.57, "highest_NQR_line_MHz": 2.27}, "O2": {"Vzz_1e21_V_per_m2": 13.5, "asymmetry": 0.34, "isotope": "17O", "quadrupole_coupling_size_MHz": 8.38, "highest_NQR_line_MHz": 2.46}}}, "ground_state": {"method": "r²SCAN", "program": "dft", "energy_above_hull_meV_per_atom": 65, "magnetic_order": "none"}, "run_times": {"this_property": ["r²SCAN single point with electric field gradients (12 atoms, 256 k-points): 9 s on 4 vCPUs (AMD EPYC)."]}}